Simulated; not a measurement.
{"material": "amorphous SiO₂/largely crystalline HfO₂ with an oxide layer of 75% Sc and 25% C", "family": "dipole layers between amorphous silica and largely crystalline hafnia", "design": {"dopant": "Sc", "codopant": "C", "share": 25}, "added_cations_1e14_per_cm2": {"C": 1.81, "Sc": 5.44}, "method": "Learned potentials made this structure. NEP89 quenched the two films, and PET-MAD relaxed them, and then, with every mass set to 25 u, melted the middle of the stack at 5000 K, held it at 3200 K for 4.5 ps, cooled it to 1400 K in 9 ps and then to 100 K, and relaxed it. r²SCAN at 500 eV (PAW, Γ point, dipole correction) then relaxed it for up to 12 steps, towards 0.12 eV/Å. Atoms tagged 0 stayed where the potentials put them, and those tagged 2 moved as one body. The undoped stacks' and crystalline oxides' values were calculated beforehand in the DFT code, with the same PAW files. A threshold shift is the vacuum step of a blank, which is the same stack with a layer of HfO₂, less this stack's. In trials with C alone, no chain of bonds joined the silica to the hafnia in 12 of 16 cells. The shift of such a cell is that of two separate faces with the oxide between them, and not of a bonded gate stack. About half of the carbon was free CO₂.", "check_against_measurements": "This method missed its check: for six elements, differences between mean shifts were 0.32 V off, where 0.25 was allowed and predicting no change gives 0.44. That supports a large change's direction, and not its size. The other quantities are unchecked. No measured shift was compared for C. Measured with Sc alone, in other stacks: −0.05 V for a whole film of its oxide, with fixed charge taken out (Adachi et al., ECS Transactions 11(4), 157, 2007).", "limits": "There is no silicon channel, gate metal or fixed charge, and the layer was put at the interface by hand. The potentials have no explicit long-range electrostatics. PET-MAD's energies favour large dipoles more than r²SCAN's do, so it probably exaggerates differences between layers. The slab's free faces can set its gap. The melt's height is fixed by an assumed volume for each oxide, which the added thickness mostly repeats.", "note": "This is one small glass. Its step scatters from glass to glass by 0.6 to 1.2 V, depending on the layer, so only the mean of many is a prediction. A state's shares are as the DFT code divides it among the atoms, and another division would give other shares.", "zero_of_the_shifts": "The blank only adds HfO₂ to HfO₂, which should shift nothing, yet its vacuum step lies 0.26 ± 0.05 V from that of the stack with no layer, for an unknown cause. So the zero of these shifts is unsure by about that much, and those from the blank were mostly more negative than the measured ones. This layer's mean shift is negative from the blank and positive from the stack with no layer, so the calculation doesn't show which way it moves a threshold.", "threshold_shift_of_all_cells_V": {"mean": -0.112, "standard_error": 0.085, "cells": 128, "mean_from_the_stack_with_no_layer": 0.152}, "r2SCAN": {"vacuum_step_hafnia_less_silica_eV": -1.222, "slab_gap_eV": 4.053, "highest_filled_state_shares": {"Si": 0.02, "O": 0.95, "Hf": 0.0, "C": 0.0, "Sc": 0.03}, "lowest_empty_state_shares": {"Si": 0.01, "O": 0.39, "Hf": 0.4, "C": 0.0, "Sc": 0.2}, "threshold_shift_V": -0.561, "largest_force_left_eV_per_angstrom": 0.105, "dopants": {"C": {"effective_coordination_number": 2.96, "oxygen_bond_angstrom": 1.281, "share_of_its_oxygens_on_Si": 0.33, "share_of_its_oxygens_on_Hf": 0.33}, "Sc": {"effective_coordination_number": 4.21, "oxygen_bond_angstrom": 2.026, "share_of_its_oxygens_on_Si": 0.56, "share_of_its_oxygens_on_Hf": 0.4}}, "Si_O_Si_bridges": 40, "oxygens_on_one_Si": 16, "O_O_bonds": 0}, "structure_from_the_learned_potentials": {"cell_angstrom": [10.5, 10.5, 29.0], "elements": "Si Si Si O O Si O Si O O O O O Si O Si O Si O O O Si O O Si O O O O O Si Si Si O Si Si O Si O O O O Si O Si O O O O O Si Si O O O Si Si O O O Si O O Si O O O O O O O O O O Hf O Hf Hf Hf O O Hf O O O O O O Hf Hf O Hf Hf O O Hf Hf O O Hf Hf Hf O O O Hf O Hf O Hf Hf O O O O O Hf O O Hf O O O O O O O O O O Hf O O O O O Hf O O Hf O O O Hf O O O O O C Sc O Sc Sc C O Sc O Sc Sc O O O O O", "tags": "011111111000010101011101111100100011001111100111110000000001000010010111211122221121122112212122121221212111221211121122111121211211222121222221111111111111111111111", "positions_angstrom": [[6.223, 4.49, 6.47], [6.097, 4.626, 9.43], [8.969, 2.169, 10.738], [2.36, 0.746, 12.411], [4.429, 9.858, 16.447], [2.375, 5.328, 9.95], [3.227, 3.96, 9.723], [1.136, 9.187, 14.779], [0.934, 4.987, 9.253], [4.187, 0.811, 5.819], [7.568, 8.087, 5.921], [6.368, 3.982, 7.998], [7.666, 4.291, 5.722], [9.944, 3.638, 16.432], [9.73, 7.758, 7.402], [4.157, 2.953, 10.663], [4.166, 2.169, 8.014], [5.972, 9.085, 11.782], [9.373, 4.705, 7.656], [10.132, 1.231, 11.203], [3.649, 3.249, 12.152], [2.937, 9.767, 12.434], [4.89, 8.663, 6.274], [0.188, 7.36, 10.705], [6.838, 7.769, 14.336], [7.221, 5.755, 9.916], [4.235, 7.675, 15.973], [6.756, 10.066, 10.741], [3.679, 10.112, 8.113], [10.27, 10.38, 7.13], [7.399, 0.045, 9.326], [9.988, 9.17, 8.144], [6.169, 7.696, 6.73], [6.127, 0.39, 8.295], [6.075, 6.951, 9.632], [2.441, 4.177, 12.78], [9.416, 6.224, 5.373], [9.2, 7.764, 5.867], [9.568, 3.575, 10.065], [1.99, 5.296, 11.564], [0.655, 7.687, 14.921], [5.625, 7.768, 10.905], [1.474, 8.1, 10.058], [8.571, 9.499, 8.821], [10.389, 3.931, 8.669], [4.952, 5.813, 9.267], [8.047, 1.513, 9.596], [5.688, 3.5, 10.484], [2.534, 6.895, 9.547], [6.982, 2.73, 14.004], [9.216, 4.729, 6.026], [3.746, 9.859, 6.493], [6.428, 7.874, 8.354], [5.076, 3.48, 5.864], [2.205, 9.547, 5.952], [0.645, 10.102, 5.796], [0.906, 2.618, 6.127], [0.977, 9.071, 8.764], [0.717, 1.18, 5.325], [3.004, 5.022, 13.995], [3.995, 2.358, 6.393], [5.842, 6.102, 6.432], [2.51, 2.918, 6.001], [4.596, 0.791, 8.776], [4.263, 1.344, 10.28], [0.59, 2.769, 7.747], [10.373, 3.712, 5.45], [2.309, 8.929, 11.172], [10.183, 8.895, 5.101], [2.837, 8.822, 18.299], [0.106, 10.265, 14.076], [2.825, 0.875, 18.287], [9.789, 4.672, 22.076], [6.225, 8.908, 18.208], [8.064, 4.81, 18.664], [0.019, 2.33, 15.739], [1.04, 0.537, 22.369], [6.289, 8.445, 23.466], [2.785, 3.198, 23.469], [6.289, 9.919, 22.077], [2.811, 3.601, 18.169], [9.862, 2.087, 19.739], [6.289, 1.946, 21.884], [9.769, 0.466, 18.113], [4.572, 8.554, 20.058], [4.537, 1.902, 23.842], [1.039, 1.907, 23.842], [4.51, 0.838, 20.277], [6.28, 2.227, 19.83], [9.789, 3.2, 23.469], [2.79, 9.922, 22.083], [9.797, 7.312, 19.821], [6.286, 3.197, 23.468], [1.126, 6.075, 20.193], [1.039, 7.155, 23.842], [9.792, 8.449, 23.47], [6.757, 2.914, 16.113], [2.789, 1.949, 21.883], [6.565, 3.417, 18.103], [4.539, 0.535, 22.368], [4.537, 5.783, 22.362], [7.744, 10.297, 18.334], [6.292, 7.195, 21.88], [4.551, 6.045, 20.144], [8.035, 1.902, 23.84], [1.249, 10.102, 18.323], [9.69, 6.008, 18.328], [2.776, 2.273, 19.735], [8.04, 7.152, 23.835], [1.038, 5.788, 22.366], [6.298, 7.453, 19.69], [1.035, 4.349, 23.895], [7.773, 1.112, 16.45], [6.363, 5.981, 18.284], [0.96, 9.883, 16.307], [4.538, 4.343, 23.89], [2.834, 7.369, 19.71], [0.978, 3.313, 19.907], [9.795, 1.951, 21.885], [2.79, 8.447, 23.468], [5.992, 8.888, 15.281], [8.134, 3.339, 20.065], [8.273, 8.579, 19.463], [7.991, 0.786, 20.112], [8.037, 4.344, 23.891], [7.986, 6.08, 20.281], [9.791, 9.922, 22.082], [8.213, 7.504, 15.09], [5.11, 4.25, 16.245], [6.288, 4.669, 22.076], [4.48, 10.016, 18.596], [0.785, 8.571, 19.558], [4.54, 7.15, 23.835], [2.788, 7.198, 21.882], [9.8, 7.201, 21.883], [0.378, 4.923, 16.273], [8.038, 5.784, 22.364], [1.003, 0.786, 20.158], [2.786, 4.671, 22.08], [8.039, 0.533, 22.369], [4.541, 9.592, 23.893], [8.038, 9.594, 23.894], [1.041, 9.597, 23.899], [4.521, 4.751, 18.356], [2.923, 6.07, 18.155], [9.646, 5.666, 13.158], [6.058, 0.925, 18.324], [8.357, 4.112, 16.126], [6.981, 8.674, 12.968], [7.979, 2.35, 13.294], [0.616, 1.422, 12.884], [5.923, 6.473, 14.083], [4.408, 5.803, 15.064], [9.672, 0.628, 15.722], [4.842, 8.79, 15.91], [1.084, 3.355, 12.946], [10.3, 5.597, 11.457], [7.988, 2.714, 12.012], [1.188, 4.857, 18.428], [9.82, 6.338, 14.965], [4.576, 9.673, 12.33], [2.53, 9.16, 13.919], [9.749, 3.38, 18.06], [8.926, 1.67, 13.749], [4.61, 3.378, 19.883]]}, "structure_after_r2SCAN": {"cell_angstrom": [10.5, 10.5, 29.0], "elements": "Si Si Si O O Si O Si O O O O O Si O Si O Si O O O Si O O Si O O O O O Si Si Si O Si Si O Si O O O O Si O Si O O O O O Si Si O O O Si Si O O O Si O O Si O O O O O O O O O O Hf O Hf Hf Hf O O Hf O O O O O O Hf Hf O Hf Hf O O Hf Hf O O Hf Hf Hf O O O Hf O Hf O Hf Hf O O O O O Hf O O Hf O O O O O O O O O O Hf O O O O O Hf O O Hf O O O Hf O O O O O C Sc O Sc Sc C O Sc O Sc Sc O O O O O", "tags": "011111111000010101011101111100100011001111100111110000000001000010010111211122221121122112212122121221212111221211121122111121211211222121222221111111111111111111111", "positions_angstrom": [[6.223, 4.49, 6.47], [6.114, 4.627, 9.433], [9.046, 2.132, 10.665], [2.44, 0.724, 12.428], [4.465, 9.742, 16.188], [2.386, 5.332, 9.924], [3.245, 3.969, 9.695], [1.233, 9.001, 14.587], [0.938, 4.994, 9.237], [4.187, 0.811, 5.819], [7.568, 8.087, 5.921], [6.368, 3.982, 7.998], [7.666, 4.291, 5.722], [9.99, 3.393, 16.124], [9.73, 7.758, 7.402], [4.168, 2.952, 10.632], [4.166, 2.169, 8.014], [6.082, 9.119, 11.749], [9.373, 4.705, 7.656], [10.257, 1.25, 11.114], [3.658, 3.245, 12.118], [3.049, 9.757, 12.366], [4.89, 8.663, 6.274], [0.247, 7.405, 10.716], [7.025, 7.735, 14.205], [7.252, 5.748, 9.904], [4.392, 7.545, 15.753], [6.822, 10.147, 10.733], [3.679, 10.112, 8.113], [10.27, 10.38, 7.13], [7.424, 0.075, 9.291], [9.988, 9.17, 8.144], [6.169, 7.696, 6.73], [6.127, 0.39, 8.295], [6.111, 6.95, 9.632], [2.455, 4.175, 12.74], [9.416, 6.224, 5.373], [9.2, 7.764, 5.867], [9.579, 3.587, 10.058], [2.0, 5.294, 11.534], [0.809, 7.483, 14.729], [5.696, 7.806, 10.884], [1.528, 8.114, 10.034], [8.571, 9.499, 8.821], [10.389, 3.931, 8.669], [4.974, 5.821, 9.29], [8.141, 1.519, 9.485], [5.704, 3.492, 10.475], [2.55, 6.89, 9.501], [6.937, 2.423, 13.845], [9.216, 4.729, 6.026], [3.746, 9.859, 6.493], [6.428, 7.874, 8.354], [5.076, 3.48, 5.864], [2.205, 9.547, 5.952], [0.645, 10.102, 5.796], [0.906, 2.618, 6.127], [0.977, 9.071, 8.764], [0.717, 1.18, 5.325], [3.075, 5.025, 13.925], [3.995, 2.358, 6.393], [5.842, 6.102, 6.432], [2.51, 2.918, 6.001], [4.596, 0.791, 8.776], [4.266, 1.34, 10.275], [0.59, 2.769, 7.747], [10.373, 3.712, 5.45], [2.445, 8.963, 11.066], [10.183, 8.895, 5.101], [2.911, 8.675, 18.041], [0.194, 10.057, 13.862], [2.894, 0.728, 18.016], [9.875, 4.523, 21.786], [6.293, 8.778, 17.948], [8.155, 4.657, 18.386], [0.098, 2.084, 15.443], [1.126, 0.388, 22.08], [6.375, 8.296, 23.176], [2.871, 3.05, 23.179], [6.375, 9.77, 21.787], [2.906, 3.442, 17.881], [9.936, 1.929, 19.452], [6.374, 1.798, 21.594], [9.856, 0.302, 17.867], [4.652, 8.393, 19.776], [4.623, 1.753, 23.552], [1.125, 1.758, 23.552], [4.61, 0.688, 19.988], [6.357, 2.075, 19.553], [9.874, 3.052, 23.179], [2.876, 9.773, 21.793], [9.882, 7.146, 19.525], [6.372, 3.048, 23.178], [1.198, 5.906, 19.891], [1.125, 7.006, 23.552], [9.878, 8.301, 23.181], [6.77, 2.634, 15.935], [2.875, 1.8, 21.593], [6.651, 3.292, 17.877], [4.624, 0.386, 22.078], [4.622, 5.635, 22.072], [7.811, 10.145, 18.046], [6.378, 7.046, 21.59], [4.642, 5.892, 19.86], [8.12, 1.753, 23.55], [1.325, 9.945, 18.094], [9.761, 5.864, 17.994], [2.854, 2.126, 19.451], [8.126, 7.003, 23.545], [1.124, 5.64, 22.076], [6.387, 7.305, 19.404], [1.121, 4.2, 23.605], [7.876, 0.874, 16.225], [6.46, 5.845, 17.999], [1.007, 9.682, 16.104], [4.623, 4.194, 23.6], [2.906, 7.21, 19.422], [1.048, 3.159, 19.584], [9.881, 1.802, 21.595], [2.875, 8.299, 23.179], [6.104, 8.834, 15.091], [8.237, 3.19, 19.799], [8.369, 8.409, 19.149], [8.039, 0.632, 19.821], [8.123, 4.196, 23.601], [8.088, 5.925, 19.992], [9.877, 9.773, 21.792], [8.378, 7.553, 15.03], [5.212, 4.092, 16.013], [6.374, 4.52, 21.787], [4.549, 9.87, 18.324], [0.878, 8.407, 19.32], [4.626, 7.001, 23.545], [2.873, 7.05, 21.592], [9.885, 7.052, 21.593], [0.423, 4.684, 15.99], [8.123, 5.635, 22.074], [1.093, 0.641, 19.895], [2.872, 4.522, 21.79], [8.124, 0.385, 22.079], [4.627, 9.443, 23.604], [8.123, 9.445, 23.604], [1.127, 9.448, 23.609], [4.606, 4.595, 18.097], [3.012, 5.916, 17.867], [9.58, 5.612, 13.066], [6.11, 0.825, 17.983], [8.395, 3.808, 15.818], [7.164, 8.661, 12.853], [7.97, 2.12, 13.154], [0.677, 1.385, 12.859], [6.175, 6.402, 13.927], [4.629, 5.689, 14.86], [9.735, 0.364, 15.507], [4.948, 8.685, 15.682], [1.107, 3.345, 12.919], [10.308, 5.62, 11.389], [8.014, 2.587, 11.914], [1.276, 4.684, 18.104], [9.892, 6.226, 14.862], [4.693, 9.7, 12.315], [2.649, 9.032, 13.786], [9.798, 3.177, 17.757], [8.917, 1.426, 13.589], [4.684, 3.227, 19.618]]}, "run_times": ["melt and quench of 2 cells with the learned potential PET-MAD, 64 runs (165 atoms): 2,082 to 5,912 s each on 4 vCPUs (AMD EPYC, Intel Xeon).", "r²SCAN relaxation, 128 runs (165 atoms): 123 to 1,053 s each on 16 vCPUs (AMD EPYC, Intel Xeon).", "HSE06 single point, 4 runs (165 atoms): 531 to 640 s each on 16 vCPUs (AMD EPYC, Intel Xeon)."]}